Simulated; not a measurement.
{"formula": "GdMn12", "space_group": "Imm2", "property": "magnetic moments under pressure", "method": {"name": "r²SCAN, from cells of slightly less and more volume with the shape and atoms relaxed, at 0 K", "program": "dft", "known_error": "In our tests of r²SCAN on three strongly magnetic metals, the net moment's fall with pressure was within 12% of the measured one in two of them, but three times too small in YFe₂, and in 29 crystals whose d ln m/d ln V was 1 or more, another meta-GGA found no magnetic order in half, and typically differed by a factor of two in the rest."}, "notes": ["r²SCAN can give V, Cr or Mn moments that are too large, or that the real metal lacks, and may then make it far too soft. In one test, on ten metals in which a third or more of the atoms were of those elements and had at least 1 μB, three bulk moduli were 24 to 43% below the measured ones, and the rest within 18%.", "The remaining notes are on the crystal's structure and ground state.", "A non-collinear magnetic order, of which none was calculated, may be lower.", "r²SCAN can give a metal moments that are too large, or that the real one lacks, and can choose the wrong order.", "r²SCAN's large moments on Mn made several metals' volumes over 5% too large in our tests."], "caution": "The crystal's structure or ground state is in some doubt; see the notes after the results.", "values": {"log_moment_slope_with_log_volume": 0.62, "hydrostatic_bulk_modulus_GPa": 65.5}, "structure": {"cell": {"a": 9.089, "b": 9.099, "c": 5.05}, "sites": [["Gd", "2a", 0, 0, 0], ["Mn", "4c", 0.2263, 0, 0.4693], ["Mn", "4c", 0.3523, 0, 0.9584], ["Mn", "4d", 0, 0.2267, 0.5248], ["Mn", "4d", 0, 0.3523, 0.0325], ["Mn", "8e", 0.2468, 0.2551, 0.7439]], "relaxed_in": "r²SCAN", "starting_structure": "a measured one from the Crystallography Open Database"}, "ground_state": {"method": "r²SCAN", "program": "dft", "energy_above_hull_meV_per_atom": 19, "magnetic_order": "antiferromagnetic"}, "notes_on_the_results": {"notes": ["With 2% less and more volume (steps of 0.02 in ln V), and the shape and atoms relaxed, in the same magnetic order, the pressure changes by +1.35 and −1.27 GPa, which is a bulk modulus of 65.5 GPa. Each 1% of volume changes a by 0.32%, b by 0.32% and c by 0.36%.", "The integral of the spin density's size, which is 4.21 μB per atom, changes by −1.27% when squeezed and by +1.21% when stretched, so d ln m/d ln V is 0.62.", "The remaining notes are on the crystal's structure and ground state.", "Its volume ends 17% larger than in the measured structure from which it began, which is beyond the usual error.", "The crystal's structure is within 0.1 Å of space group I-4m2.", "The crystal's relaxation began in space group I4/mmm with 13 atoms in the primitive cell, and didn't keep that symmetry."]}, "run_times": {"this_property": ["r²SCAN relaxation in a fixed cell, 6 runs (26 atoms, 224 k-points, spin-polarised): from 81 s (1 step) to 3.5 min (5 steps) on 16 vCPUs (AMD EPYC), summing to 16 min."]}}